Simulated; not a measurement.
{"formula": "HfMo2O8", "space_group": "C2/c", "property": "Seebeck coefficient against doping and temperature", "of": {"carriers": "electrons"}, "method": {"name": "Boltzmann equation at a constant relaxation time, on HSE06's bands with spin–orbit coupling, as our own script fitted them to its levels and r²SCAN's", "program": "The DFT code and BoltzTraP2 26.3.1"}, "notes": ["BoltzTraP2 interpolated the bands from 151 k-points that symmetry leaves distinct, and misses further points near the edges by about 2 meV.", "Each mass is that of one parabolic band with as many electrons and the same conductivity or Seebeck coefficient.", "The values without an axis are for grains of all orientations side by side. In so low a symmetry the axes are the conductivity's principal ones, which are found anew at each doping and temperature.", "While one sign of carrier conducts, the coefficient depends on how the relaxation time changes with energy, and not on its length. The second set of values has scattering in proportion to the density of states, which in doped crystals missed measurements by more, nearly always falling short, and sometimes had the wrong sign.", "The highest power factor is sought among the dopings of 10¹⁷ to 10²¹ per cm³ that give the coefficient the carriers' own sign, and leave the Fermi level within 0.5 eV of the gap.", "Doping only moves the Fermi level in the static crystal's bands, which is crude at 10²¹ per cm³. Phonon drag and polarons are left out, and whether the crystal can be so doped or so heated isn't calculated.", "The remaining notes are on the crystal's structure and ground state.", "In a wide-gap oxide of Ti, V, Nb, Ta, Mo or W, the gap in r²SCAN is typically 0 to 15% below the measured edge of absorption, by our tests."], "caution": "Some of these results are doubtful; see the notes after them.", "structure": {"cell": {"a": 11.453, "b": 7.882, "c": 7.444, "beta": 122.28}, "sites": [["Hf", "4e", 0, 0.0192, 0.25], ["Mo", "8f", 0.2179, 0.278, 0.7577], ["O", "8f", 0.0931, 0.1127, 0.58], ["O", "8f", 0.1333, 0.4629, 0.6639], ["O", "8f", 0.1451, 0.2034, 0.2873], ["O", "8f", 0.1534, 0.1644, 0.9381]], "relaxed_in": "r²SCAN", "starting_structure": "a calculated one from the Materials Project"}, "values": {"net_doping_per_cm3": [1e+18, 1e+19, 1e+20, 1e+21], "seebeck_coefficient_microvolt_per_K": {"300 K": [-569, -372, -189, -70], "600 K": [-682, -484, -290, -126], "900 K": [-744, -546, -350, -167]}, "seebeck_coefficient_with_scattering_by_density_of_states_microvolt_per_K": {"300 K": [-498, -302, -122, -7], "600 K": [-597, -399, -206, -44], "900 K": [-661, -463, -266, -86]}, "seebeck_coefficient_by_axis_microvolt_per_K": {"best conducting": {"300 K": [-568, -372, -189, -71], "600 K": [-680, -482, -289, -128], "900 K": [-743, -545, -349, -168]}, "second": {"300 K": [-575, -379, -196, -71], "600 K": [-690, -492, -298, -121], "900 K": [-748, -549, -352, -165]}, "third": {"300 K": [-563, -366, -183, -68], "600 K": [-676, -478, -285, -124], "900 K": [-742, -543, -347, -167]}}, "conductivity_over_relaxation_time_1e18_per_ohm_m_s": {"300 K": [0.016, 0.16, 1.5, 11], "600 K": [0.012, 0.12, 1.2, 8.9], "900 K": [0.0086, 0.086, 0.84, 7.0]}, "conductivity_over_relaxation_time_by_axis_1e18_per_ohm_m_s": {"best conducting": {"300 K": [0.025, 0.25, 2.4, 17], "600 K": [0.019, 0.18, 1.8, 14], "900 K": [0.013, 0.13, 1.3, 11]}, "second": {"300 K": [0.012, 0.12, 1.2, 9.2], "600 K": [0.0096, 0.096, 0.93, 7.3], "900 K": [0.0071, 0.071, 0.69, 5.7]}, "third": {"300 K": [0.011, 0.11, 1.0, 6.7], "600 K": [0.0077, 0.077, 0.74, 5.5], "900 K": [0.0054, 0.054, 0.53, 4.3]}}, "fermi_level_above_the_conduction_band_bottom_eV": {"300 K": [-0.1, -0.04, 0.03, 0.15], "600 K": [-0.28, -0.16, -0.04, 0.12], "900 K": [-0.49, -0.31, -0.13, 0.07]}, "conductivity_mass_in_electron_masses": {"300 K": [1.8, 1.8, 1.9, 2.6], "600 K": [2.4, 2.4, 2.4, 3.2], "900 K": [3.3, 3.3, 3.4, 4.1]}, "seebeck_mass_in_electron_masses": {"300 K": [1.8, 1.8, 1.9, 2.4], "600 K": [2.1, 2.1, 2.2, 2.4], "900 K": [2.3, 2.3, 2.3, 2.4]}, "highest_power_factor_over_relaxation_time_1e10_W_per_m_K2_s": {"300 K": 6.3, "600 K": 15, "900 K": 19}, "doping_at_that_power_factor_per_cm3": {"300 K": 4e+20, "600 K": 6e+20, "900 K": 9e+20}, "seebeck_coefficient_at_that_power_factor_microvolt_per_K": {"300 K": -107, "600 K": -157, "900 K": -175}, "gap_of_these_bands_eV": 4.37}, "ground_state": {"method": "r²SCAN", "program": "dft", "energy_above_hull_meV_per_atom": 0, "magnetic_order": "none"}, "notes_on_the_results": {"notes": ["The bands are r²SCAN's, corrected by a fit to HSE06's own levels at 37 k-points. Near the edges the fit misses a point that is left out of it by about 5 meV, on average.", "The bands have a gap of 4.37 eV, against a gap of 3.32 eV in r²SCAN with spin–orbit coupling.", "Within 0.3 eV of their bottom, the conduction bands have minima at Γ (one valley)."], "on_the_method": {"known_error": "In our only tests with gaps over 1 eV in r²SCAN, on three oxides and TiCoSb, whose gaps reach 2.2 eV, it fell short of all 14 measured coefficients, typically by a third."}}, "run_times": {"this_property": ["r²SCAN+SOC single point with band energies, 6 runs (22 atoms, 36 k-points): from 15 s (bands at 4 k-points) to 52 s (bands at 68 k-points) on 16 vCPUs (AMD EPYC), summing to 3.1 min.", "Gaussian-process model of a hybrid's correction to the bands, 3 runs: 1 to 2 s each on 4 vCPUs (AMD EPYC), summing to 5 s.", "HSE06+SOC single point with band energies, 4 runs (22 atoms, 16 k-points, light settings): from 92 s (bands at 6 k-points) to 2.0 min (bands at 9 k-points) on 32 vCPUs (AMD EPYC), summing to 7.0 min.", "BoltzTraP2, band interpolation and Boltzmann transport (22 atoms, 20 bands, 151 irreducible k-points): 6 s on 4 vCPUs (AMD EPYC).", "BoltzTraP2, band interpolation and search for valleys (22 atoms, 20 bands, 151 irreducible k-points): 3 s on 4 vCPUs (AMD EPYC).", "Together these used 4.6 vCPU-hours."]}}